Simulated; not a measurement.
{"formula": "MgH2", "space_group": "P4_2/mnm", "property": "the band gap in LAK, TASK, mTASK or HLE17, semilocal stand-ins for a hybrid", "method": {"name": "a meta-GGA made for gaps, starting from the crystal as relaxed in r²SCAN", "program": "VASP 6.6.1", "settings": {"functional": "LAK"}, "run_in": "LAK", "in_general": "Each meta-GGA is self-consistent on the ground state's structure and magnetic order, without spin–orbit coupling. In our tests against measured gaps, mean errors for s–p semiconductors and wide-gap insulators were: TASK +0.1 and −0.5 eV, mTASK +0.4 and +0.5, LAK −0.2 and −2.4, HLE17 −0.3 and −1.7, and r²SCAN −0.6 and −2.5. All were low for oxides with empty d shells, and TASK averaged −0.7 in oxides and fluorides. VASP gives the levels, and our own scripts find the band edges. Any check in GPAW calls Libxc through a wrapper of our own for LAK and HLE17, and makes some of its PAW files afresh."}, "values": {"band_gap_in_LAK_in_eV": 4.67, "excess_of_the_least_direct_gap_over_the_band_gap_in_LAK_in_eV": 0.83}, "structure": {"cell": {"a": 4.484, "c": 2.997}, "sites": [["Mg", "2a", 0, 0, 0], ["H", "4f", 0.3047, 0.3047, 0]], "relaxed_in": "r²SCAN", "starting_structure": "a measured one from the Crystallography Open Database"}, "notes_on_the_results": {"notes": ["Band gap in LAK, by VASP, on the structure that r²SCAN gave: 4.67 eV, indirect, from a point near k = (0.14, 0.14, 0) to a point near k = (0.39, 0.39, 0.5). The least direct gap is 5.50 eV, at a point near k = (0.35, 0.35, 0.5). Here k is in the reciprocal axes of the conventional cell.", "Band gap in r²SCAN itself, by our DFT code in the ground state: 4.38 eV, indirect, from a point near k = (0.14, 0.14, 0.04) to a point near k = (0.4, 0.4, 0.5)."]}, "run_times": {"this_calculation": ["VASP, LAK ground state and band-edge search (6 atoms, 144 k-points): 64 s on 16 vCPUs (AMD EPYC)."]}}